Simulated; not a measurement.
{"formula": "Sr3Mn2TiO9", "space_group": "P-3m1", "property": "magnetic ordering temperature, exchange couplings and magnons", "method": {"name": "r²SCAN linear response, with a classical Monte Carlo", "program": "The DFT code and UppASD 6.0.2"}, "notes": ["The spins are turned slightly, with all the electrons free to relax, and the energy is mapped on E = −Σ J e·e over pairs of unit vectors, so a positive J favours parallel spins.", "The magnons are from linear spin-wave theory without anisotropy.", "The response leaves out the U with which the crystal was relaxed.", "The Curie–Weiss temperature is much rougher than an ordering temperature, and can have the wrong sign where couplings compete.", "A coupling's neighbours are the number of such pairs that an atom of its first site has, on average.", "With the same couplings, quantum spins S would have mean-field and Curie–Weiss temperatures (S + 1)/S times as large as these classical ones.", "The remaining notes are on the crystal's structure and ground state.", "In our tests on oxides, the gap in r²SCAN with a U missed measured ones by 0.5 eV on average, and was about as often too wide as too narrow.", "r²SCAN+U can choose the wrong magnetic order, or give one to a crystal that really has none."], "structure": {"cell": {"a": 5.42, "c": 6.64}, "sites": [["Sr", "1a", 0, 0, 0], ["Sr", "2d", "1/3", "2/3", 0.3279], ["Mn", "2d", "1/3", "2/3", 0.8353], ["Ti", "1b", 0, 0, 0.5], ["O", "3e", 0.5, 0, 0], ["O", "6i", 0.1694, 0.8306, 0.6698]], "relaxed_in": "r²SCAN+U (U = 1.7 eV on Mn and 1.4 eV on Ti)", "starting_structure": "a calculated one from the Alexandria database"}, "values": {"neel_temperature_K": 109, "mean_field_temperature_K": 204, "curie_weiss_temperature_K": -315, "model_keeps_the_order": true, "magnon_bandwidth_meV": 32, "fastest_magnon_speed_km_per_s": 16, "slowest_magnon_speed_km_per_s": 9.7, "mean_spins_with_what_they_induce_μB": {"Mn": 2.94}, "chief_couplings": [{"pair": "Mn–Mn", "distance_Å": 3.82, "neighbours": 3, "spins": "opposed", "J_meV": -19.1}, {"pair": "Mn–Mn", "distance_Å": 5.42, "neighbours": 6, "spins": "parallel", "J_meV": -2.4}, {"pair": "Mn–Mn", "distance_Å": 5.44, "neighbours": 3, "spins": "opposed", "J_meV": -2.9}]}, "ground_state": {"method": "r²SCAN+U", "program": "dft", "energy_above_hull_meV_per_atom": 11, "magnetic_order": "antiferromagnetic"}, "notes_on_the_results": {"notes": ["In this calculation it is an insulator.", "All of one atom's couplings add up to: Mn +52.8 meV. In such a sum each counts as positive where it favours this order. The model fades them out between 7 and 14 Å, and each sum is of the faded ones, though the chief couplings are given whole. In the model, parallel spins lie 67 meV per spin above this order, with the structure held.", "In the model this order is stable against every small turn, so no spiral, canting or other order lies lower.", "The response is on a k-mesh of 135 points, with a smearing of 0.05 eV.", "For Cr, Mn, Fe and Ni, r²SCAN's couplings are usually too strong (judging by Alaei et al., arXiv:2504.15764). Classical spins order too low, which partly hides that in the temperature."]}, "run_times": {"this_property": ["r²SCAN single point (15 atoms, 100 k-points, spin-polarised, light settings): 11 s on 4 vCPUs (AMD EPYC).", "r²SCAN single point with exchange couplings (15 atoms, 135 k-points, spin-polarised): 9.9 min on 4 vCPUs (Intel Xeon).", "UppASD, classical Heisenberg Monte Carlo temperature scan with the model's ground state and spin waves (2 spins and 130 couplings per cell, supercells of some thousands of spins): 1.8 min on 2 vCPUs (AMD EPYC).", "Together these used 44 vCPU-minutes."]}}